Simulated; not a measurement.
{"formula": "Mg2CrV3O8", "space_group": "R-3", "property": "lattice thermal conductivity", "of": {"temperature_K": 300}, "method": {"name": "the phonons' Boltzmann equation with three-phonon, four-phonon and isotope scattering but none by spins, and wave-like tunnelling between branches, on forces from r²SCAN+U", "program": "The DFT code, phono3py 4.13 and FourPhonon 1.3, with our own scripts for the force constants", "known_error": "In our test of r²SCAN near 300 K on 44 crystals that are bonded in three dimensions, it lay typically 13% above single crystals' measured values and 50% above polycrystals', and one in ten was off by a factor of 2. None of those was a metal or a magnet, or held hydrogen."}, "notes": ["The conductivity is a mean over directions, for the perfect lattice as it is at 0 K, whether or not that survives to this temperature.", "The force constants were fitted to the forces in 100 randomly displaced supercells, with Born charges found by perturbation theory with PBEsol+U, on the crystal as relaxed in that, with a U of 2.8 eV on Cr and 2.4 eV on V.", "The forces are those of the ferrimagnetic state that was calculated, at 0 K. Heat that the spins carry is left out, and so is their scattering of phonons. That scattering would lower the lattice's part, above all where the spins are disordered. In our test at 300 K, MnF₂, MnO and MnTe, and NiO and Fe₂O₃ with a U, came out at 0.7 to 1.4 times their measured conductivities, but Cr₂O₃ at 3.4 times.", "The strongest bonds set the cubic forces' share, which says little of a loosely held atom.", "The carriers' medians are weighted by the heat that each mode carries, and that of the free path needn't be the product of the other two. These medians follow whichever modes still carry the heat, so more scattering can raise them.", "Branches are counted from the lowest at each wavevector.", "The phonons' mesh has 729 wavevectors, and a listed mode's share of the heat is that of all its equivalent wavevectors together. The modes nearest Γ also stand for the longer waves that the mesh misses, so their shares, and those of the lowest frequencies, depend on the mesh.", "Tunnelling between branches is in the conductivity, and is left out of the shares of the heat and of the medians.", "The grains' walls are taken to scatter every phonon. The values by axis within one grain include tunnelling.", "The crystal is taken as perfectly ordered, and any mixing of its elements on one kind of site, as in a solid solution, would usually lower the conductivity, and greatly if their masses differ widely.", "An element's sites are numbered in the order in which the structure lists them.", "The heat capacity and the diffusivity too are the vibrations' alone.", "Wavevectors q are in the reciprocal axes of the conventional cell.", "The remaining notes are on the crystal's structure and ground state.", "In our tests on oxides, the gap in r²SCAN with a U missed measured ones by 0.5 eV on average, and was about as often too wide as too narrow.", "r²SCAN+U can choose the wrong magnetic order, or give one to a crystal that really has none.", "With a U, an order of the d orbitals can distort a crystal far more than it really does."], "values": {"conductivity_W_per_m_K": 32, "conductivity_by_axis_W_per_m_K": {"a": 32, "b": 32, "c": 34}, "isotopically_pure_conductivity_W_per_m_K": 33, "conductivity_in_100_nm_grains_W_per_m_K": 14, "conductivity_by_axis_within_one_100_nm_grain_W_per_m_K": {"a": 14, "b": 14, "c": 15}, "frequency_below_which_heat_is_carried_in_100_nm_grains_cm-1": {"50%": 122, "90%": 293}, "percent_of_heat_by_the_lowest_three_branches_in_100_nm_grains": 74, "lattice_thermal_diffusivity_mm2_per_s": 11, "isochoric_heat_capacity_MJ_per_m3_K": 2.85, "heat_carriers": {"median_free_path_nm": 150, "median_speed_km_per_s": 4.1, "median_lifetime_ps": 26, "percent_of_heat_capacity_that_carries_half_the_heat": 0.94}, "frequency_below_which_heat_is_carried_cm-1": {"50%": 92, "90%": 197}, "percent_of_heat_by_frequency_cm-1": {"0 to 50": 16, "50 to 100": 40, "100 to 150": 28, "150 to 200": 6, "200 to 250": 3, "250 to 300": 2, "over 300": 4}, "percent_of_heat_by_branch": {"1": 25, "2": 35, "3": 28, "4": 1, "5": 1, "6": 1, "7 to 42": 9}, "modes_that_carry_the_most_heat": [{"branch": 3, "at": "q = (1/9, 0, 0)", "equivalent_wavevectors": 6, "frequency_cm-1": 59, "speed_km_per_s": 8.1, "lifetime_ps": 78, "percent_of_heat": 6.3}, {"branch": 3, "at": "q = (1/9, 0, 1/3)", "equivalent_wavevectors": 6, "frequency_cm-1": 85, "speed_km_per_s": 7.8, "lifetime_ps": 45, "percent_of_heat": 3.1}, {"branch": 2, "at": "q = (1/9, 0, 0)", "equivalent_wavevectors": 6, "frequency_cm-1": 30, "speed_km_per_s": 4.4, "lifetime_ps": 130, "percent_of_heat": 3.0}, {"branch": 1, "at": "q = (1/9, 0, 0)", "equivalent_wavevectors": 6, "frequency_cm-1": 28, "speed_km_per_s": 4.0, "lifetime_ps": 150, "percent_of_heat": 2.9}, {"branch": 3, "at": "q = (0, 0, 1/3)", "equivalent_wavevectors": 2, "frequency_cm-1": 63, "speed_km_per_s": 8.1, "lifetime_ps": 80, "percent_of_heat": 2.6}, {"branch": 2, "at": "q = (1/9, 0, 1/3)", "equivalent_wavevectors": 6, "frequency_cm-1": 47, "speed_km_per_s": 4.5, "lifetime_ps": 100, "percent_of_heat": 2.4}, {"branch": 3, "at": "q = (0, 1/9, 1/3)", "equivalent_wavevectors": 6, "frequency_cm-1": 80, "speed_km_per_s": 7.5, "lifetime_ps": 34, "percent_of_heat": 2.2}, {"branch": 2, "at": "q = (0, 1/9, 1/3)", "equivalent_wavevectors": 6, "frequency_cm-1": 48, "speed_km_per_s": 4.5, "lifetime_ps": 96, "percent_of_heat": 2.2}], "heat_capacity_weighted_anharmonic_linewidth_percent_of_frequency": 0.73, "cubic_forces_at_classical_thermal_displacements_percent_of_harmonic": 15, "four_phonon_percent_of_heat_carrying_phonons_scattering": 2, "tunnelling_percent_of_conductivity": 1}, "structure": {"cell": {"a": 5.946, "c": 14.558}, "sites": [["Mg", "6c", 0, 0, 0.3745], ["Cr", "3a", 0, 0, 0], ["V", "9d", 0.5, 0, 0.5], ["O", "6c", 0, 0, 0.2388], ["O", "18f", 0.0274, 0.5053, 0.7516]], "relaxed_in": "r²SCAN+U (U = 1 eV on Cr and 1 eV on V)", "starting_structure": "a guess, made by putting other elements into another crystal's structure, and relaxing or resizing it with learned potentials"}, "ground_state": {"method": "r²SCAN+U", "program": "dft", "energy_above_hull_meV_per_atom": 2, "magnetic_order": "ferrimagnetic"}, "notes_on_the_results": {"notes": ["The conductivity would be 2% higher without four-phonon scattering, and unchanged in the relaxation-time approximation.", "Our own correction for the longest sound waves, which phono3py's mesh samples poorly, gives 13% of the conductivity.", "By the fitted force constants, the lowest optical mode at Γ is 190 cm⁻¹, with 61% of its kinetic energy on V, 20% on Cr and 18% on O (14% on O2); and the lowest mode of the waves that double the cell, at q = (1/2, 0, 1/2), is 107 cm⁻¹, with 41% of its kinetic energy on V, 33% on O (27% on O2) and 20% on Cr. A mode can be low because its atoms are heavy, so these shares needn't show which atom is held most loosely.", "A separate calculation of its harmonic spectrum, by frozen waves, found no imaginary mode at its own wavevectors.", "The remaining notes are on the crystal's structure and ground state.", "The crystal's structure is within 0.1 Å of space group R-3m.", "The crystal's relaxation began in space group R-3m with 14 atoms in the primitive cell, and didn't keep that symmetry."]}, "run_times": {"this_property": ["Drawing of randomly displaced supercells: 2 s on 4 vCPUs (AMD EPYC).", "r²SCAN+U single point, 104 runs (spin-polarised): from 22 s (42 atoms, 12 k-points) to 2.2 min (70 atoms, 12 k-points) on 16 vCPUs (AMD EPYC), summing to 82 min.", "PBEsol+U single point, 4 runs (14 atoms, spin-polarised): from 7 s (50 k-points, light settings) to 11 s (4×4×4 k-mesh) on 4 vCPUs (AMD EPYC), summing to 36 s.", "PBEsol+U search for the lowest filling of the orbitals, 2 runs (14 atoms, 16 k-points, spin-polarised, light settings): 5 to 55 s each on 4 vCPUs (AMD EPYC).", "PBEsol+U relaxation (14 atoms, 4×4×4 k-mesh, spin-polarised, 7 steps): 22 s on 4 vCPUs (AMD EPYC).", "PBEsol+U relaxation (14 atoms, 7×7×7 k-mesh, spin-polarised, 2 steps): 12 s on 16 vCPUs (AMD EPYC).", "PBEsol+U single point with band energies, 3 runs (14 atoms, 7×7×7 k-mesh, spin-polarised): from 10 s (bands at 15 k-points) to 16 s (bands at 84 k-points) on 16 vCPUs (AMD EPYC), summing to 39 s.", "PBEsol+U DFPT permittivity and Born charges with their ground state (14 atoms, 162 k-points, further k-points of its own for the field's response, spin-polarised): 71 s on 16 vCPUs (AMD EPYC).", "phono3py and FourPhonon, phonon Boltzmann transport with three-phonon scattering and randomly sampled four-phonon processes, after a fit of force constants to given forces (14 atoms, 729 three-phonon q-points): 11 min on 16 vCPUs (AMD EPYC).", "Together these used 26 vCPU-hours."]}}